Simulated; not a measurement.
{"formula": "AgCrZrS4", "space_group": "Imma", "property": "effective masses", "method": {"name": "r²SCAN without spin–orbit coupling or phonons, as the bare bands' conductivity masses, averaged over each edge's carriers at 300 K", "program": "The DFT code and BoltzTraP2 26.3.1", "known_error": "We have no test on magnets, whose masses depend strongly on the functional."}, "notes": ["A carrier's mass is the harmonic mean over directions.", "The distance to the next band is the least at one k-point, among the states within 0.1 eV of the edge.", "The moments are held in their order, which a real crystal may have lost at 300 K. Another order, even of nearly the same energy, can halve or double a heavy mass.", "The remaining notes are on the crystal's structure and ground state.", "r²SCAN can choose the wrong magnetic order, or give one to a crystal that really has none."], "caution": "The crystal's structure or ground state is in some doubt; see the notes after the results.", "values": {"electron_mass_mₑ": 0.56, "electron_masses_by_direction_mₑ": {"along b": 0.38, "along a": 0.53, "along c": 1.3}, "electron_density_of_states_mass_mₑ": 0.57, "effective_density_of_conduction_states_at_300_K_per_cm3": 1.1e+19, "distance_to_the_next_conduction_band_of_its_spin_eV": 0.02, "hole_mass_mₑ": 0.98, "hole_masses_by_direction_mₑ": {"along a": 0.9, "along c": 1.0, "along b": 1.1}, "hole_density_of_states_mass_mₑ": 1.3, "effective_density_of_valence_states_at_300_K_per_cm3": 3.9e+19, "distance_to_the_next_valence_band_of_its_spin_eV": 0.0}, "structure": {"cell": {"a": 7.366, "b": 7.526, "c": 10.395}, "sites": [["Ag", "4e", 0, 0.25, 0.6388], ["Cr", "4c", 0.25, 0.25, 0.25], ["Zr", "4a", 0, 0, 0], ["S", "8h", 0, 0.0364, 0.2455], ["S", "8i", 0.2371, 0.25, 0.0138]], "relaxed_in": "r²SCAN", "starting_structure": "a calculated one from the Materials Project"}, "ground_state": {"method": "r²SCAN", "program": "dft", "energy_above_hull_meV_per_atom": 6, "magnetic_order": "antiferromagnetic"}, "notes_on_the_results": {"notes": ["The magnetic cell is twice as large as the crystal's primitive cell. That folds the bands, so the next band can be the same one, brought from another wavevector.", "The remaining notes are on the crystal's structure and ground state.", "Learned potentials relaxed some other structures of this formula and put them higher, and DFT didn't calculate them, so one may still be lower.", "Without a U, the gap in r²SCAN of a compound with moments on an open d shell can be several times too narrow."]}, "run_times": {"this_property": ["r²SCAN single point with band energies, 8 runs (28 atoms, 64 k-points, spin-polarised): from 24 s (bands at 26 k-points) to 1.8 min (bands at 248 k-points) on 16 vCPUs (AMD EPYC), summing to 11 min.", "BoltzTraP2, band interpolation and Boltzmann transport (28 atoms, 16 bands, 557 irreducible k-points): 15 s on 4 vCPUs (AMD EPYC).", "Together these used 3.0 vCPU-hours."]}}